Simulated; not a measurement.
{"material": "amorphous SiO₂/largely crystalline HfO₂ with an oxide layer of 75% Sn and 25% Al", "family": "dipole layers between amorphous silica and largely crystalline hafnia", "design": {"dopant": "Sn", "codopant": "Al", "share": 25}, "added_cations_1e14_per_cm2": {"Al": 1.81, "Sn": 5.44}, "method": "Learned potentials made this structure. NEP89 quenched the two films, and PET-MAD relaxed them, and then, with every mass set to 25 u, melted the middle of the stack at 5000 K, held it at 3200 K for 4.5 ps, cooled it to 1400 K in 9 ps and then to 100 K, and relaxed it. r²SCAN at 500 eV (PAW, Γ point, dipole correction) then relaxed it for up to 12 steps, towards 0.12 eV/Å. Atoms tagged 0 stayed where the potentials put them, and those tagged 2 moved as one body. The undoped stacks' and crystalline oxides' values were calculated beforehand in the DFT code, with the same PAW files. A threshold shift is the vacuum step of a blank, which is the same stack with a layer of HfO₂, less this stack's.", "check_against_measurements": "This method missed its check: for six elements, differences between mean shifts were 0.32 V off, where 0.25 was allowed and predicting no change gives 0.44. That supports a large change's direction, and not its size. The other quantities are unchecked. Measured with Al alone, in other stacks: +40 mV for each 10¹⁴/cm² (Suarez-Segovia et al., IEEE Electron Device Letters), and +0.12 V for 0.56 nm of its oxide (Zheng et al., IEEE Transactions on Electron Devices, 2022). No measured shift was compared for Sn.", "limits": "There is no silicon channel, gate metal or fixed charge, and the layer was put at the interface by hand. The potentials have no explicit long-range electrostatics. PET-MAD's energies favour large dipoles more than r²SCAN's do, so it probably exaggerates differences between layers. The slab's free faces can set its gap. The melt's height is fixed by an assumed volume for each oxide, which the added thickness mostly repeats.", "note": "This is one small glass. Its step scatters from glass to glass by 0.6 to 1.2 V, depending on the layer, so only the mean of many is a prediction. A state's shares are as the DFT code divides it among the atoms, and another division would give other shares.", "zero_of_the_shifts": "The blank only adds HfO₂ to HfO₂, which should shift nothing, yet its vacuum step lies 0.26 ± 0.05 V from that of the stack with no layer, for an unknown cause. So the zero of these shifts is unsure by about that much, and those from the blank were mostly more negative than the measured ones.", "threshold_shift_of_all_cells_V": {"mean": 0.015, "standard_error": 0.067, "cells": 117, "mean_from_the_stack_with_no_layer": 0.282}, "r2SCAN": {"vacuum_step_hafnia_less_silica_eV": -1.538, "slab_gap_eV": 1.515, "highest_filled_state_shares": {"O": 0.95, "Si": 0.0, "Hf": 0.05, "Al": 0.0, "Sn": 0.0}, "lowest_empty_state_shares": {"O": 0.54, "Si": 0.03, "Hf": 0.02, "Al": 0.0, "Sn": 0.41}, "threshold_shift_V": -0.465, "largest_force_left_eV_per_angstrom": 0.125, "dopants": {"Al": {"effective_coordination_number": 3.88, "oxygen_bond_angstrom": 1.759, "share_of_its_oxygens_on_Si": 0.88, "share_of_its_oxygens_on_Hf": 0.12}, "Sn": {"effective_coordination_number": 4.78, "oxygen_bond_angstrom": 2.023, "share_of_its_oxygens_on_Si": 0.6, "share_of_its_oxygens_on_Hf": 0.44}}, "Si_O_Si_bridges": 36, "oxygens_on_one_Si": 24, "O_O_bonds": 0}, "structure_from_the_learned_potentials": {"cell_angstrom": [10.5, 10.5, 30.0], "elements": "O O Si O Si Si Si O O O O Si O O O O O O O Si O Si O Si O Si Si O O Si O Si O O O O O Si O O Si O Si Si O O Si O O O O Si Si O O O Si O Si O O O O O O O O Si O Si Si O Hf O O Hf O Hf O O Hf O Hf O O O O O Hf Hf O O Hf O O O O Hf O O Hf O O O O O O O Hf Hf O O O O Hf O Hf O Hf Hf O O Hf Hf Hf O O Hf O O Hf O Hf O O O O Hf O Hf O O O O O Al O Al O Sn O Sn Sn O O O O O Sn O O O O Sn O Sn O", "tags": "01110001101101101001010101101101101111000100010111111011000110001001110122111111122221211221121121211211112212212122222112221121222221112211212111111111111111111111111", "positions_angstrom": [[1.367, 3.552, 9.293], [2.965, 3.344, 11.189], [6.796, 5.059, 9.816], [7.809, 2.32, 12.818], [2.68, 0.043, 7.498], [1.785, 3.06, 7.797], [7.221, 2.867, 6.182], [10.095, 1.056, 19.0], [8.837, 8.934, 11.102], [1.906, 1.447, 7.73], [8.809, 6.299, 17.32], [0.709, 6.246, 12.624], [5.672, 4.278, 8.885], [5.594, 7.624, 12.934], [1.82, 6.878, 13.617], [3.459, 10.0, 8.844], [2.485, 1.272, 13.063], [0.466, 3.497, 6.872], [2.461, 7.602, 8.824], [3.548, 1.92, 14.102], [6.526, 1.433, 5.781], [4.931, 6.884, 11.663], [8.234, 2.994, 7.534], [7.845, 10.172, 10.721], [9.153, 5.465, 6.804], [6.986, 3.633, 12.272], [6.35, 7.667, 14.375], [6.089, 9.77, 7.015], [6.543, 10.313, 11.688], [3.064, 7.537, 17.402], [8.081, 5.749, 9.122], [10.444, 8.918, 11.076], [10.064, 5.489, 13.499], [5.876, 3.805, 6.395], [4.079, 5.602, 12.195], [0.832, 10.035, 11.847], [5.444, 3.287, 11.925], [1.394, 3.709, 10.902], [10.291, 7.312, 8.117], [7.688, 7.738, 7.592], [4.943, 3.433, 7.705], [8.795, 0.959, 10.762], [8.811, 6.591, 7.925], [9.366, 3.856, 6.652], [3.839, 0.305, 6.35], [3.965, 7.991, 10.926], [5.399, 0.698, 6.747], [1.271, 5.198, 11.521], [3.629, 3.516, 13.714], [6.028, 6.221, 10.661], [0.241, 7.463, 11.663], [1.17, 0.393, 13.147], [0.49, 0.568, 17.702], [5.242, 8.067, 8.804], [7.566, 4.036, 10.817], [2.956, 1.918, 15.607], [3.756, 8.474, 9.376], [8.5, 3.417, 5.262], [6.584, 8.789, 8.182], [8.407, 9.978, 13.674], [10.318, 1.199, 13.526], [1.533, 9.385, 7.201], [3.312, 3.668, 7.495], [7.314, 9.8, 9.231], [6.044, 9.181, 14.974], [0.505, 9.265, 9.594], [5.182, 1.82, 7.937], [2.443, 1.308, 19.72], [0.238, 2.824, 11.522], [4.017, 3.988, 12.206], [1.046, 8.33, 8.38], [1.304, 9.819, 14.369], [8.38, 9.622, 23.203], [4.882, 0.557, 24.731], [8.344, 4.02, 15.8], [9.894, 8.048, 20.677], [2.74, 6.331, 19.974], [4.605, 5.493, 19.465], [4.86, 6.91, 20.881], [4.991, 9.329, 21.033], [10.193, 2.826, 20.541], [10.127, 5.49, 22.922], [1.375, 4.371, 23.208], [3.13, 0.234, 22.919], [3.128, 5.481, 22.913], [1.422, 1.826, 20.781], [10.13, 0.239, 22.911], [10.346, 6.591, 19.365], [10.108, 7.846, 17.455], [6.629, 6.957, 24.304], [1.377, 0.556, 24.732], [8.54, 9.218, 16.561], [4.878, 10.458, 19.257], [1.375, 2.998, 24.682], [5.886, 6.462, 15.35], [2.944, 4.113, 18.34], [4.874, 2.999, 24.686], [7.195, 2.82, 16.769], [3.127, 2.955, 22.726], [4.981, 0.557, 17.314], [6.817, 2.935, 20.602], [8.376, 5.81, 24.738], [2.964, 10.34, 20.06], [0.03, 8.054, 15.475], [9.317, 8.961, 19.014], [1.262, 8.775, 21.052], [10.128, 8.213, 22.725], [6.628, 8.211, 22.721], [6.589, 7.869, 20.498], [10.129, 6.96, 24.31], [4.878, 5.808, 24.727], [8.277, 6.788, 20.749], [10.13, 2.963, 22.724], [8.542, 1.677, 20.865], [3.129, 6.954, 24.3], [3.128, 8.207, 22.716], [10.13, 1.706, 24.305], [6.63, 0.238, 22.914], [6.629, 1.704, 24.309], [1.336, 5.143, 19.123], [10.315, 1.008, 16.312], [8.38, 0.556, 24.732], [1.378, 9.621, 23.203], [3.129, 1.704, 24.31], [8.44, 5.436, 19.092], [5.159, 4.113, 20.842], [8.378, 8.251, 24.677], [3.149, 8.236, 20.599], [4.878, 8.249, 24.675], [8.38, 2.998, 24.679], [4.878, 4.366, 23.207], [6.629, 5.486, 22.915], [8.379, 4.373, 23.209], [5.287, 3.527, 16.681], [3.647, 8.544, 18.561], [1.572, 6.836, 17.61], [1.381, 8.25, 24.676], [4.88, 9.62, 23.203], [6.486, 6.24, 19.116], [8.257, 0.206, 19.507], [1.381, 5.809, 24.733], [3.062, 8.059, 15.881], [6.624, 2.959, 22.728], [7.66, 1.097, 17.802], [4.171, 6.316, 17.535], [1.683, 8.116, 14.807], [7.952, 7.403, 14.279], [9.442, 1.854, 12.091], [7.074, 1.232, 15.428], [4.214, 5.383, 15.61], [10.11, 4.006, 18.866], [9.731, 10.023, 15.089], [6.739, 10.107, 16.666], [0.892, 9.527, 17.643], [3.935, 1.925, 19.329], [7.066, 4.801, 13.351], [1.889, 1.424, 18.122], [6.303, 1.075, 20.077], [6.724, 0.513, 13.533], [6.567, 9.254, 18.8], [1.083, 4.409, 20.988], [8.238, 9.365, 21.14], [4.92, 1.173, 13.85], [3.702, 2.439, 17.328], [8.432, 4.188, 21.032], [8.44, 5.546, 14.59], [7.28, 3.662, 18.704]]}, "structure_after_r2SCAN": {"cell_angstrom": [10.5, 10.5, 30.0], "elements": "O O Si O Si Si Si O O O O Si O O O O O O O Si O Si O Si O Si Si O O Si O Si O O O O O Si O O Si O Si Si O O Si O O O O Si Si O O O Si O Si O O O O O O O O Si O Si Si O Hf O O Hf O Hf O O Hf O Hf O O O O O Hf Hf O O Hf O O O O Hf O O Hf O O O O O O O Hf Hf O O O O Hf O Hf O Hf Hf O O Hf Hf Hf O O Hf O O Hf O Hf O O O O Hf O Hf O O O O O Al O Al O Sn O Sn Sn O O O O O Sn O O O O Sn O Sn O", "tags": "01110001101101101001010101101101101111000100010111111011000110001001110122111111122221211221121121211211112212212122222112221121222221112211212111111111111111111111111", "positions_angstrom": [[1.367, 3.552, 9.293], [2.769, 3.417, 11.464], [6.78, 5.071, 9.806], [7.677, 2.306, 12.839], [2.68, 0.043, 7.498], [1.785, 3.06, 7.797], [7.221, 2.867, 6.182], [9.811, 0.76, 19.003], [8.835, 9.037, 11.14], [1.906, 1.447, 7.73], [8.594, 6.022, 17.315], [0.571, 6.248, 12.614], [5.672, 4.278, 8.885], [5.638, 7.659, 12.877], [1.694, 6.673, 13.705], [3.459, 10.0, 8.844], [2.29, 1.357, 13.276], [0.466, 3.497, 6.872], [2.461, 7.602, 8.824], [3.423, 1.926, 14.246], [6.526, 1.433, 5.781], [4.913, 6.925, 11.641], [8.234, 2.994, 7.534], [7.796, 10.221, 10.711], [9.153, 5.465, 6.804], [6.873, 3.645, 12.32], [6.147, 7.538, 14.404], [6.089, 9.77, 7.015], [6.472, 10.364, 11.672], [2.791, 7.19, 17.327], [8.081, 5.749, 9.122], [10.442, 9.014, 11.09], [9.874, 5.466, 13.419], [5.876, 3.805, 6.395], [4.018, 5.694, 12.26], [0.826, 10.188, 11.798], [5.3, 3.334, 12.026], [1.257, 3.777, 10.894], [10.291, 7.312, 8.117], [7.688, 7.738, 7.592], [4.943, 3.433, 7.705], [8.691, 1.042, 10.738], [8.811, 6.591, 7.925], [9.366, 3.856, 6.652], [3.839, 0.305, 6.35], [3.942, 8.03, 10.938], [5.399, 0.698, 6.747], [1.074, 5.309, 11.388], [3.623, 3.696, 13.968], [5.969, 6.209, 10.65], [0.23, 7.624, 11.838], [0.993, 0.406, 13.213], [0.238, 0.326, 17.723], [5.242, 8.067, 8.804], [7.469, 4.06, 10.885], [2.811, 2.042, 15.725], [3.756, 8.474, 9.376], [8.5, 3.417, 5.262], [6.584, 8.789, 8.182], [8.181, 9.829, 13.749], [10.115, 1.178, 13.511], [1.533, 9.385, 7.201], [3.312, 3.668, 7.495], [7.314, 9.8, 9.231], [5.753, 8.954, 15.123], [0.505, 9.265, 9.594], [5.182, 1.82, 7.937], [2.143, 0.884, 19.813], [0.098, 2.918, 11.531], [3.924, 4.104, 12.3], [1.046, 8.33, 8.38], [1.066, 9.704, 14.333], [8.087, 9.244, 23.243], [4.589, 0.18, 24.77], [8.208, 3.788, 15.812], [9.624, 7.68, 20.732], [2.472, 5.958, 19.969], [4.359, 5.144, 19.522], [4.595, 6.522, 20.959], [4.707, 8.963, 21.041], [9.918, 2.457, 20.593], [9.834, 5.112, 22.962], [1.082, 3.993, 23.247], [2.837, -0.144, 22.958], [2.835, 5.104, 22.952], [1.092, 1.337, 20.87], [9.837, -0.139, 22.95], [10.116, 6.235, 19.414], [9.894, 7.592, 17.48], [6.337, 6.58, 24.344], [1.085, 0.178, 24.771], [8.354, 9.048, 16.64], [4.631, 10.102, 19.328], [1.082, 2.62, 24.721], [5.432, 6.257, 15.126], [2.806, 3.775, 18.425], [4.582, 2.622, 24.725], [7.106, 2.577, 16.819], [2.834, 2.578, 22.765], [4.698, 0.366, 17.381], [6.554, 2.578, 20.671], [8.084, 5.432, 24.777], [2.648, 9.87, 19.932], [-0.185, 7.867, 15.465], [9.118, 8.632, 19.066], [0.989, 8.384, 21.074], [9.835, 7.835, 22.764], [6.336, 7.833, 22.76], [6.3, 7.513, 20.559], [9.836, 6.582, 24.349], [4.586, 5.43, 24.766], [7.989, 6.423, 20.745], [9.837, 2.585, 22.763], [8.263, 1.315, 20.904], [2.837, 6.577, 24.34], [2.836, 7.83, 22.756], [9.837, 1.328, 24.345], [6.338, -0.139, 22.953], [6.337, 1.326, 24.348], [1.062, 4.769, 19.161], [10.113, 0.822, 16.321], [8.087, 0.179, 24.771], [1.086, 9.244, 23.242], [2.836, 1.327, 24.349], [8.177, 5.121, 19.121], [4.901, 3.783, 20.836], [8.085, 7.874, 24.717], [2.867, 7.835, 20.642], [4.585, 7.872, 24.714], [8.088, 2.62, 24.719], [4.585, 3.989, 23.246], [6.337, 5.108, 22.955], [8.086, 3.996, 23.249], [5.12, 3.291, 16.613], [3.515, 7.973, 18.571], [1.301, 6.521, 17.576], [1.088, 7.872, 24.715], [4.587, 9.243, 23.242], [6.18, 5.953, 19.081], [8.011, -0.142, 19.543], [1.088, 5.431, 24.772], [2.793, 7.943, 15.925], [6.331, 2.582, 22.768], [7.401, 0.845, 17.863], [3.782, 5.821, 17.24], [1.47, 7.995, 14.808], [7.718, 7.217, 14.584], [9.338, 1.901, 12.071], [6.874, 1.034, 15.475], [4.311, 4.833, 15.621], [9.82, 3.661, 18.887], [9.52, 9.805, 15.141], [6.521, 9.878, 16.716], [0.645, 9.289, 17.618], [3.644, 1.537, 19.538], [6.959, 4.741, 13.474], [1.638, 1.159, 18.198], [6.04, 0.729, 20.116], [6.636, 0.543, 13.512], [6.318, 8.975, 18.771], [0.832, 4.001, 20.982], [7.936, 8.988, 21.152], [4.804, 1.262, 13.892], [3.509, 2.086, 17.544], [8.161, 3.832, 21.035], [8.401, 5.404, 14.709], [6.968, 3.38, 18.721]]}, "run_times": ["melt and quench of 2 cells with the learned potential PET-MAD, 64 runs (167 atoms): 3,048 to 6,376 s each on 4 vCPUs (AMD EPYC, Intel Xeon).", "r²SCAN relaxation, 128 runs (167 atoms): 121 to 1,069 s each on 16 vCPUs (AMD EPYC, Intel Xeon).", "HSE06 single point, 2 runs (167 atoms): 649 to 962 s each on 16 vCPUs (Intel Xeon)."]}